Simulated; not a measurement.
{"formula": "CsK2Sb", "space_group": "Fm-3m", "property": "Seebeck coefficient against doping and temperature", "of": {"carriers": "holes"}, "method": {"name": "Boltzmann equation at a constant relaxation time, on r²SCAN's bands with spin–orbit coupling and without rVV10", "program": "The DFT code and BoltzTraP2 26.3.1", "known_error": "In our only tests with gaps over 1 eV in r²SCAN, on three oxides and TiCoSb, whose gaps reach 2.2 eV, it fell short of all 14 measured coefficients, typically by a third."}, "notes": ["BoltzTraP2 interpolated the bands from 80 k-points that symmetry leaves distinct, and misses further points near the edges by about 1 meV.", "Each mass is that of one parabolic band with as many holes and the same conductivity or Seebeck coefficient.", "While one sign of carrier conducts, the coefficient depends on how the relaxation time changes with energy, and not on its length. The second set of values has scattering in proportion to the density of states, which in doped crystals missed measurements by more, nearly always falling short, and sometimes had the wrong sign.", "The highest power factor is sought among the dopings of 10¹⁷ to 10²¹ per cm³ that give the coefficient the carriers' own sign, and leave the Fermi level within 0.5 eV of the gap.", "Doping only moves the Fermi level in the static crystal's bands, which is crude at 10²¹ per cm³. Phonon drag and polarons are left out, and whether the crystal can be so doped or so heated isn't calculated.", "The remaining notes are on the crystal's structure and ground state.", "The gap in r²SCAN+rVV10 is typically 20 to 30% too narrow, by our tests.", "With spin–orbit coupling a gap in r²SCAN+rVV10 is usually too narrow, so it needn't be nearer the real one than the gap without."], "caution": "Some of these results are doubtful; see the notes after them.", "values": {"net_doping_per_cm3": [1e+18, 1e+19, 1e+20, 1e+21], "seebeck_coefficient_microvolt_per_K": {"300 K": [660, 463, 269, 92], "600 K": [733, 535, 337, 144], "900 K": [768, 571, 373, 176]}, "seebeck_coefficient_with_scattering_by_density_of_states_microvolt_per_K": {"300 K": [593, 396, 210, 70], "600 K": [691, 493, 297, 114], "900 K": [726, 536, 339, 145]}, "conductivity_over_relaxation_time_1e18_per_ohm_m_s": {"300 K": [0.026, 0.26, 2.6, 22], "600 K": [0.021, 0.21, 2.1, 19], "900 K": [0.017, 0.17, 1.7, 15]}, "undoped_seebeck_coefficient_microvolt_per_K": {"900 K": -602}, "undoped_seebeck_coefficient_with_scattering_by_density_of_states_microvolt_per_K": {"900 K": -893}, "undoped_conductivity_over_relaxation_time_1e18_per_ohm_m_s": {"900 K": 0.001}, "undoped_carriers_of_each_sign_per_cm3": {"900 K": 1.1e+16}, "fermi_level_below_the_valence_band_top_eV": {"300 K": [-0.13, -0.07, -0.01, 0.09], "600 K": [-0.32, -0.21, -0.08, 0.06], "900 K": [-0.54, -0.36, -0.18, 0.02]}, "conductivity_mass_in_electron_masses": {"300 K": [1.1, 1.1, 1.1, 1.3], "600 K": [1.3, 1.3, 1.3, 1.5], "900 K": [1.6, 1.6, 1.7, 1.9]}, "seebeck_mass_in_electron_masses": {"300 K": [3.6, 3.7, 3.7, 3.3], "600 K": [3.2, 3.2, 3.2, 2.9], "900 K": [2.8, 2.8, 2.8, 2.6]}, "highest_power_factor_over_relaxation_time_1e10_W_per_m_K2_s": {"300 K": 25, "600 K": 41, "900 K": 47}, "doping_at_that_power_factor_per_cm3": {"300 K": 4e+20, "600 K": 7e+20, "900 K": 9e+20}, "seebeck_coefficient_at_that_power_factor_microvolt_per_K": {"300 K": 162, "600 K": 178, "900 K": 189}, "gap_of_these_bands_eV": 1.6}, "structure": {"cell": {"a": 8.547}, "sites": [["Cs", "4a", 0, 0, 0], ["K", "8c", 0.25, 0.25, 0.25], ["Sb", "4b", 0.5, 0.5, 0.5]], "relaxed_in": "r²SCAN+rVV10", "starting_structure": "a calculated one from the Materials Project"}, "ground_state": {"method": "r²SCAN+rVV10", "program": "dft", "energy_above_hull_meV_per_atom": 0, "magnetic_order": "none"}, "notes_on_the_results": {"notes": ["The bands have a gap of 1.60 eV, against a gap of 1.75 eV without spin–orbit coupling.", "Within 0.3 eV of their top, the valence bands have maxima at Γ (one valley, shared by 2 bands).", "The undoped values hang on the gap, and the coefficient above all on the assumption that electrons and holes have the same relaxation time. At 900 K they hold only for a perfect crystal, since a real one's defects can outnumber so few carriers. At 900 K the coefficient can be tens of μV/K off, since the sums count no state over 18 kT from the Fermi level. At 300 and 600 K the gap is too wide for the sums to give them."]}, "run_times": {"this_property": ["r²SCAN single point, 2 runs (4 atoms): 3 s (4×4×4 k-mesh) and 3 s (6×6×6 k-mesh) on 4 vCPUs (AMD EPYC).", "r²SCAN single point with band energies, 2 runs (4 atoms, 4×4×4 k-mesh): 3 s (bands at 11 k-points) and 4 s (bands at 32 k-points) on 4 vCPUs (AMD EPYC).", "r²SCAN+SOC single point with band energies, 4 runs (4 atoms, 4×4×4 k-mesh): from 7 s (bands at 2 k-points) to 19 s (bands at 49 k-points) on 4 vCPUs (AMD EPYC), summing to 50 s.", "BoltzTraP2, band interpolation and Boltzmann transport (4 atoms, 6 bands, 80 irreducible k-points): 6 s on 4 vCPUs (AMD EPYC).", "BoltzTraP2, band interpolation and search for valleys (4 atoms, 6 bands, 80 irreducible k-points): 6 s on 4 vCPUs (AMD EPYC).", "Together these used 5.0 vCPU-minutes."]}}